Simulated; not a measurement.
{"formula": "CsPbErBr6", "space_group": "P312", "property": "effective masses", "method": {"name": "r²SCAN+rVV10 without spin–orbit coupling or phonons, as the bare bands' conductivity masses, averaged over each edge's carriers at 300 K", "program": "Our DFT code and BoltzTraP2 26.3.1"}, "notes": ["A carrier's mass is the harmonic mean over directions.", "The distance to the next band is the least at one k-point, among the states within 0.1 eV of the edge.", "Spin–orbit coupling on its heavy atoms can change the masses markedly.", "Real 4f levels, which are left out, can lie within the gap, and then take the place of a band edge.", "Coordinates of k are in the reciprocal axes of the conventional cell.", "The remaining notes are on the crystal's structure and ground state.", "Er is calculated as trivalent, with its 4f electrons held in the core, so their moment and levels are left out. Its PAW file is pslibrary's, regenerated with an added f projector that was set by agreement with VASP.", "The gap in r²SCAN+rVV10 is usually too narrow, but the 4f levels that are left out, above all Pr's and Tb's, can really lie inside a wide gap, and make the real one narrower still.", "With spin–orbit coupling a gap in r²SCAN+rVV10 is usually too narrow, so it needn't be nearer the real one than the gap without.", "The ground state's values with spin–orbit coupling are our DFT code's without it, plus the changes that VASP finds in r²SCAN, since our DFT code can't add it with our PAW files that hold 4f electrons in the core."], "caution": "Some of these results are doubtful; see the notes after them.", "values": {"electron_mass_mₑ": 1.5, "electron_masses_by_direction_mₑ": {"in the ab plane": 1.4, "along c": 2.0}, "electron_density_of_states_mass_mₑ": 2.1, "effective_density_of_conduction_states_at_300_K_per_cm3": 7.8e+19, "conduction_bottom_at": "near k = (0.33, 0.33, 0.28)", "distance_to_the_next_conduction_band_eV": 0.13, "hole_mass_mₑ": 6.0, "hole_masses_by_direction_mₑ": {"in the ab plane": 4.8, "along c": 11}, "hole_density_of_states_mass_mₑ": 6.0, "effective_density_of_valence_states_at_300_K_per_cm3": 3.7e+20, "valence_top_at": "near k = (0.33, 0.33, 0.28)", "distance_to_the_next_valence_band_eV": 0.54}, "structure": {"cell": {"a": 7.597, "c": 7.414}, "sites": [["Cs", "1a", 0, 0, 0], ["Pb", "1d", "1/3", "2/3", 0.5], ["Er", "1f", "2/3", "1/3", 0.5], ["Br", "6l", 0.3921, 0.0244, 0.7223]], "relaxed_in": "r²SCAN+rVV10", "starting_structure": "a calculated one from the Alexandria database"}, "ground_state": {"method": "r²SCAN+rVV10", "program": "our DFT code", "energy_above_hull_meV_per_atom": 45, "magnetic_order_without_4f_moments": "none"}, "notes_on_the_results": {"notes": ["The remaining notes are on the crystal's structure and ground state.", "The ground state's band edges weren't searched for again with spin–orbit coupling, so its gap with that may be too wide."], "on_the_method": {"known_error": "We have no test on bands as narrow as its holes', whose masses depend strongly on the functional, and whose real carriers often hop as small polarons."}}, "run_times": {"this_property": ["Our DFT code, r²SCAN+rVV10 single point with band energies, 2 runs (9 atoms, 3×3×3 k-mesh): 8 s (bands at 1 k-point) and 19 s (bands at 24 k-points) on 4 vCPUs (Intel Xeon).", "Our DFT code, r²SCAN+rVV10 single point with band energies, 4 runs (9 atoms, 3×3×3 k-mesh): from 20 s (bands at 119 k-points) to 41 s (bands at 320 k-points) on 16 vCPUs (Intel Xeon), summing to 1.9 min.", "BoltzTraP2, band interpolation and Boltzmann transport (9 atoms, 5 bands, 257 irreducible k-points): 8 s on 4 vCPUs (AMD EPYC).", "Together these used 33 vCPU-minutes."]}}